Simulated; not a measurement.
{"formula": "C2H2KN5O2", "space_group": "P2_1/c", "property": "electric field gradients and quadrupole couplings", "method": {"name": "r²SCAN+rVV10", "program": "dft", "known_error": "In our tests on 74 crystals, 83 quadrupole couplings of various elements lay typically 10% from the measured ones, and within 25% four times in five, though small ones can be far off."}, "notes": ["The gradients are for atoms at rest. Vzz is the tensor's principal value of largest size. A coupling is the size of eQVzz/h, for the isotope's tabulated quadrupole moment Q (Stone, IAEA, INDC(NDS)-0833, 2021). A site's number counts its element's sites in the structure's order.", "Our tests had no ²H, and no ¹⁴N in a molecule. Where water or a CH₃, NH₃ or NH₄ group turns, a measured coupling is an average, and can be far smaller.", "The remaining notes are on the crystal's structure and ground state.", "The gap in r²SCAN+rVV10 is typically 20 to 30% too narrow, by our tests."], "caution": "Some of these results are doubtful; see the notes after them.", "structure": {"cell": {"a": 7.431, "b": 4.899, "c": 16.551, "beta": 108.48}, "sites": [["K", "4e", 0.2436, 0.0874, 0.2487], ["C", "4e", 0.2247, 0.0479, 0.5439], ["C", "4e", 0.394, 0.6808, 0.5777], ["O", "4e", 0.0504, 0.5291, 0.4153], ["O", "4e", 0.1578, 0.5961, 0.3084], ["N", "4e", 0.164, 0.6407, 0.3844], ["N", "4e", 0.2704, 0.0183, 0.6267], ["N", "4e", 0.2996, 0.6864, 0.9266], ["N", "4e", 0.2991, 0.6602, 0.0104], ["N", "4e", 0.3782, 0.7163, 0.1482], ["H", "4e", 0.1418, 0.2114, 0.5062], ["H", "4e", 0.4697, 0.4966, 0.5724]], "relaxed_in": "r²SCAN+rVV10", "starting_structure": "a measured one from the Crystallography Open Database"}, "values": {"sites": {"K": {"Vzz_1e21_V_per_m2": -1.11, "asymmetry": 0.33, "isotope": "39K", "quadrupole_coupling_size_MHz": 1.62, "highest_NQR_line_MHz": 0.826}, "C1": {"Vzz_1e21_V_per_m2": -2.72, "asymmetry": 0.03}, "C2": {"Vzz_1e21_V_per_m2": -2.41, "asymmetry": 0.06}, "O1": {"Vzz_1e21_V_per_m2": 21.3, "asymmetry": 0.87, "isotope": "17O", "quadrupole_coupling_size_MHz": 13.2, "highest_NQR_line_MHz": 3.56}, "O2": {"Vzz_1e21_V_per_m2": 22.6, "asymmetry": 0.69, "isotope": "17O", "quadrupole_coupling_size_MHz": 14.0, "highest_NQR_line_MHz": 3.9}, "N1": {"Vzz_1e21_V_per_m2": 1.08, "asymmetry": 0.37, "Vzz_axis": "at 19° to its shortest bond (to O)", "isotope": "14N", "quadrupole_coupling_size_MHz": 0.531, "highest_NQR_line_MHz": 0.448}, "N2": {"Vzz_1e21_V_per_m2": -8.81, "asymmetry": 0.52, "Vzz_axis": "at 39° to its shortest bond (to C)", "isotope": "14N", "quadrupole_coupling_size_MHz": 4.35, "highest_NQR_line_MHz": 3.83}, "N3": {"Vzz_1e21_V_per_m2": 11.7, "asymmetry": 0.57, "Vzz_axis": "at 38° to its shortest bond (to N)", "isotope": "14N", "quadrupole_coupling_size_MHz": 5.78, "highest_NQR_line_MHz": 5.16}, "N4": {"Vzz_1e21_V_per_m2": -6.73, "asymmetry": 0.67, "Vzz_axis": "at 86° to its shortest bond (to C)", "isotope": "14N", "quadrupole_coupling_size_MHz": 3.33, "highest_NQR_line_MHz": 3.05}, "N5": {"Vzz_1e21_V_per_m2": -8.56, "asymmetry": 0.55, "Vzz_axis": "at 40° to its shortest bond (to C)", "isotope": "14N", "quadrupole_coupling_size_MHz": 4.23, "highest_NQR_line_MHz": 3.75}, "H1": {"Vzz_1e21_V_per_m2": 2.71, "asymmetry": 0.07, "isotope": "2H", "quadrupole_coupling_size_MHz": 0.187, "highest_NQR_line_MHz": 0.144}, "H2": {"Vzz_1e21_V_per_m2": 2.72, "asymmetry": 0.09, "isotope": "2H", "quadrupole_coupling_size_MHz": 0.188, "highest_NQR_line_MHz": 0.145}}}, "ground_state": {"method": "r²SCAN+rVV10", "program": "dft", "energy_above_hull_meV_per_atom": 560, "magnetic_order": "none"}, "notes_on_the_results": {"notes": ["By Löwdin's projections, N2's p orbital along the axis of Vzz holds 1.54 electrons, and the two across it 1.12 each on average; N3's p orbital along the axis of Vzz holds 0.88 electrons, and the two across it 1.44 each on average; N5's p orbital along the axis of Vzz holds 1.54 electrons, and the two across it 1.13 each on average. These counts move charge from anions to cations, so they compare only between sites with like neighbours, and to about 0.03 electron. In our tests such counts followed large changes of a gradient, but not always those of about 10%.", "Where the asymmetry is near 1, Vzz's sign and axis say little.", "The remaining notes are on the crystal's structure and ground state.", "Its volume ends 6% smaller and its cell's a ends 7% shorter than in the measured structure from which it began."]}, "run_times": {"this_property": ["r²SCAN+rVV10 single point with electric field gradients (48 atoms, 70 k-points): 26 s on 16 vCPUs (AMD EPYC).", "r²SCAN+rVV10 single point (48 atoms, 70 k-points): 33 s on 16 vCPUs (AMD EPYC).", "Together these used 16 vCPU-minutes."]}}